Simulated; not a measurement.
{"formula": "Rb2CaYbSb2", "space_group": "P-4m2", "property": "a calculation that gave no result", "of": {"calculation": "an absorption spectrum with spin–orbit coupling", "settings": {"gap": "HSE06", "wavelength": 589, "thickness": 500}}, "method": {"name": "an absorption spectrum with spin–orbit coupling, for the crystal as relaxed in r²SCAN+rVV10", "program": "dft"}, "notes": ["The remaining notes are on the crystal's structure and ground state.", "r²SCAN binds trivalent Yb too weakly, by about 0.6 eV for each Yb atom beyond its usual error, and divalent YbCl₂ by 0.4, in our tests against measurement. It also puts Yb's filled 4f levels too high, which narrows the gap of a compound of divalent Yb or closes it.", "The ground state's two gaps alone don't show whether spin–orbit coupling has inverted the bands.", "With spin–orbit coupling a gap in r²SCAN+rVV10 is usually too narrow, unless the bands are inverted, so it needn't be nearer the real one than the gap without."], "caution": "The crystal's structure or ground state is in some doubt; see the notes after the results.", "structure": {"cell": {"a": 5.315, "c": 8.468}, "sites": [["Rb", "2g", 0, 0.5, 0.3651], ["Ca", "1a", 0, 0, 0], ["Yb", "1b", 0.5, 0.5, 0], ["Sb", "2g", 0, 0.5, 0.803]], "relaxed_in": "r²SCAN+rVV10", "starting_structure": "a calculated one from the Open Quantum Materials Database"}, "ground_state": {"method": "r²SCAN+rVV10", "program": "dft", "energy_above_hull_meV_per_atom": 2, "magnetic_order": "none"}, "notes_on_the_results": {"notes": ["It stopped with an error.", "The remaining notes are on the crystal's structure and ground state.", "In r²SCAN+rVV10, a gap as narrow as this crystal's is often half the real one, or less."]}, "run_times": {"this_calculation": ["r²SCAN single point, 2 runs (6 atoms): 4 s (36 k-points) and 6 s (150 k-points) on 4 vCPUs (AMD EPYC).", "r²SCAN single point with band energies, 2 runs (6 atoms, 96 k-points): 18 s (bands at 22 k-points) and 27 s (bands at 80 k-points) on 4 vCPUs (Intel Xeon).", "r²SCAN+SOC single point with band energies (6 atoms, 64 k-points, with a search for the band edges over many further k-points): 23 s on 16 vCPUs (Intel Xeon).", "r²SCAN+SOC ground state and band symmetries (6 atoms, 144 k-points): 69 s on 16 vCPUs (Intel Xeon).", "r²SCAN single point with independent-particle optics (6 atoms, 108 k-points, 6,912-point k-mesh for the optics, 92 bands): 3.4 min on 16 vCPUs (Intel Xeon).", "r²SCAN+SOC single point with independent-particle optics, stopped by an error, 3 runs (6 atoms, 108 k-points, 6,912-point k-mesh for the optics, 102 empty bands): 9.2 to 15 min each on 32 vCPUs (Intel Xeon), summing to 36 min.", "Together these used 21 vCPU-hours."]}}